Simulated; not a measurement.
{"formula": "Mn3NbO8", "space_group": "Cc", "property": "altermagnetism and spin splitting", "method": {"name": "r²SCAN+U (U = 1.7 eV on Mn)", "program": "dft", "known_error": "Its classing of a given order agreed with a second analysis for all 137 antiferromagnets in our tests, so it is as sure as the calculated order and structure."}, "notes": ["The remaining notes are on the crystal's structure and ground state.", "In our tests on oxides, the gap in r²SCAN with a U missed measured ones by 0.5 eV on average, and was about as often too wide as too narrow.", "r²SCAN+U can choose the wrong magnetic order, or give one to a crystal that really has none."], "structure": {"cell": {"a": 5.881, "b": 9.875, "c": 9.25, "beta": 92.34}, "sites": [["Mn", "4a", 0, 0.0824, 0], ["Mn", "4a", 0.002, 0.4165, 0.5008], ["Mn", "4a", 0.255, 0.1712, 0.5026], ["Nb", "4a", 0.2453, 0.3386, 0.7839], ["O", "4a", 0.0037, 0.0852, 0.3838], ["O", "4a", 0.0328, 0.2563, 0.6139], ["O", "4a", 0.2203, 0.4825, 0.6299], ["O", "4a", 0.2439, 0.3355, 0.3989], ["O", "4a", 0.2575, 0.0017, 0.0954], ["O", "4a", 0.2672, 0.1692, 0.8778], ["O", "4a", 0.4627, 0.259, 0.6234], ["O", "4a", 0.4946, 0.0878, 0.3928]], "relaxed_in": "r²SCAN+U (U = 1.7 eV on Mn)", "starting_structure": "a calculated one from the Materials Project"}, "values": {"is_altermagnet": false, "largest_spin_moment_within_a_sphere_μB": 3.29, "best_other_order_less_best_altermagnet_meV_per_magnetic_atom": -5.1}, "ground_state": {"method": "r²SCAN+U", "program": "dft", "energy_above_hull_meV_per_atom": 82, "magnetic_order": "antiferromagnetic"}, "notes_on_the_results": {"notes": ["In the calculated order, spins are opposed in all of the Mn1–Mn3 pairs at 2.83 Å and in none of the Mn2–Mn3 pairs at 2.84 Å. An element's sites are numbered as they come in the structure. The real crystal's pattern can be another.", "It isn't an altermagnet, since a translation takes one spin's atoms to the other's, which makes the two spins' bands the same at every k-point. Of the orders that were searched, the best altermagnet lies 5.1 meV per Mn higher. That compares the best order of each sort on the structure and k-points of the search's rougher runs, and so leaves out what each gains by relaxing."]}}